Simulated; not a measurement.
{"material": "amorphous SiO₂/largely crystalline HfO₂ with an oxide layer of 50% Na and 50% Zr", "family": "dipole layers between amorphous silica and largely crystalline hafnia", "design": {"dopant": "Zr", "codopant": "Na", "share": 50}, "added_cations_1e14_per_cm2": {"Na": 3.63, "Zr": 3.63}, "method": "Learned potentials made this structure. NEP89 quenched the two films, and PET-MAD relaxed them, and then, with every mass set to 25 u, melted the middle of the stack at 5000 K, held it at 3200 K for 4.5 ps, cooled it to 1400 K in 9 ps and then to 100 K, and relaxed it. r²SCAN at 500 eV (PAW, Γ point, dipole correction) then relaxed it for up to 12 steps, towards 0.12 eV/Å. Atoms tagged 0 stayed where the potentials put them, and those tagged 2 moved as one body. The undoped stacks' and crystalline oxides' values were calculated beforehand in the DFT code, with the same PAW files. A threshold shift is the vacuum step of a blank, which is the same stack with a layer of HfO₂, less this stack's.", "check_against_measurements": "This method missed its check: for six elements, differences between mean shifts were 0.32 V off, where 0.25 was allowed and predicting no change gives 0.44. That supports a large change's direction, and not its size. The other quantities are unchecked. No measured shift was compared for Na. No measured shift was compared for Zr.", "limits": "There is no silicon channel, gate metal or fixed charge, and the layer was put at the interface by hand. The potentials have no explicit long-range electrostatics. PET-MAD's energies favour large dipoles more than r²SCAN's do, so it probably exaggerates differences between layers. The slab's free faces can set its gap. The melt's height is fixed by an assumed volume for each oxide, which the added thickness mostly repeats.", "note": "This is one small glass. Its step scatters from glass to glass by 0.6 to 1.2 V, depending on the layer, so only the mean of many is a prediction. A state's shares are as the DFT code divides it among the atoms, and another division would give other shares.", "zero_of_the_shifts": "The blank only adds HfO₂ to HfO₂, which should shift nothing, yet its vacuum step lies 0.26 ± 0.05 V from that of the stack with no layer, for an unknown cause. So the zero of these shifts is unsure by about that much, and those from the blank were mostly more negative than the measured ones.", "threshold_shift_of_all_cells_V": {"mean": -0.966, "standard_error": 0.083, "cells": 127, "mean_from_the_stack_with_no_layer": -0.701}, "r2SCAN": {"vacuum_step_hafnia_less_silica_eV": -0.558, "slab_gap_eV": 3.378, "highest_filled_state_shares": {"O": 0.96, "Si": 0.0, "Hf": 0.04, "Zr": 0.0, "Na": 0.0}, "lowest_empty_state_shares": {"O": 0.32, "Si": 0.03, "Hf": 0.0, "Zr": 0.64, "Na": 0.01}, "threshold_shift_V": -0.533, "largest_force_left_eV_per_angstrom": 0.05, "dopants": {"Na": {"effective_coordination_number": 3.62, "oxygen_bond_angstrom": 2.389, "share_of_its_oxygens_on_Si": 0.44, "share_of_its_oxygens_on_Hf": 0.5}, "Zr": {"effective_coordination_number": 4.82, "oxygen_bond_angstrom": 2.063, "share_of_its_oxygens_on_Si": 0.37, "share_of_its_oxygens_on_Hf": 0.53}}, "Si_O_Si_bridges": 43, "oxygens_on_one_Si": 10, "O_O_bonds": 0}, "structure_from_the_learned_potentials": {"cell_angstrom": [10.5, 10.5, 29.0], "elements": "O O O Si O O Si Si O O O O O O Si O O Si Si O O O Si O O Si Si Si Si O O O Si Si O O O O O O O O O Si O Si O O O O O O Si Si Si O Si O Si O Si O O Si O Si Si O O O O O O O Hf Hf O O O Hf O O O Hf O Hf Hf O O O O Hf O Hf O O Hf O Hf O Hf O O Hf O Hf O O O O O O Hf O O O O Hf Hf Hf O O O O O Hf O Hf O O O Hf Hf Hf O O Hf O Hf O O O O O Zr O O Na Na O O O O Na Na Zr O Zr O O O Zr", "tags": "010101000100110001111001111100000010100001110011001100111000000011110011212111122111122221111111211112222122122221112211222111121211211221221121111111111111111111", "positions_angstrom": [[1.491, 1.993, 8.906], [3.457, 6.826, 12.788], [9.067, 2.102, 5.4], [4.591, 1.526, 11.455], [9.126, 8.83, 7.558], [2.918, 9.394, 12.748], [10.117, 4.784, 8.282], [3.852, 3.66, 6.569], [1.049, 8.034, 7.624], [5.355, 8.375, 10.22], [8.272, 7.332, 5.557], [5.706, 0.946, 8.127], [7.392, 2.064, 9.898], [9.926, 7.848, 9.87], [5.2, 6.271, 7.184], [8.322, 10.027, 5.362], [3.523, 3.583, 8.129], [8.881, 4.692, 12.608], [2.514, 7.964, 12.076], [0.901, 7.825, 12.308], [4.123, 7.621, 15.259], [2.605, 4.09, 5.657], [10.39, 8.672, 8.56], [2.014, 3.755, 10.572], [1.55, 0.406, 11.216], [7.233, 2.519, 11.434], [6.42, 9.419, 10.868], [0.39, 3.645, 10.87], [1.323, 4.971, 6.031], [8.034, 4.657, 5.754], [4.728, 7.453, 6.178], [4.507, 6.543, 8.631], [7.152, 0.854, 8.878], [3.943, 8.838, 6.474], [2.844, 7.873, 10.449], [4.949, 4.838, 6.479], [10.153, 4.694, 9.867], [9.481, 3.463, 7.578], [6.614, 1.457, 5.681], [8.233, 0.871, 7.659], [0.058, 4.29, 5.292], [7.328, 9.964, 9.648], [7.766, 1.539, 12.576], [4.039, 7.956, 9.339], [1.112, 4.947, 7.659], [1.286, 8.006, 6.012], [0.189, 10.198, 9.144], [3.839, 1.875, 10.072], [4.82, 10.1, 6.047], [6.773, 6.34, 7.445], [10.418, 4.139, 12.351], [10.271, 2.138, 10.646], [9.26, 3.594, 5.96], [5.319, 1.043, 6.537], [2.771, 2.869, 9.373], [8.023, 1.988, 18.209], [4.254, 6.4, 14.198], [9.29, 6.03, 7.642], [9.034, 8.709, 5.933], [0.013, 8.662, 5.284], [8.076, 6.075, 6.561], [2.578, 8.879, 5.623], [1.52, 6.485, 5.534], [8.101, 0.973, 6.036], [7.498, 8.808, 11.917], [2.243, 0.39, 12.71], [0.726, 0.984, 9.948], [3.529, 1.41, 12.65], [3.565, 8.89, 8.053], [4.25, 2.17, 6.141], [5.497, 0.166, 11.418], [7.842, 4.018, 11.541], [6.912, 5.443, 23.01], [0.614, 5.581, 17.87], [4.2, 5.68, 23.11], [4.735, 9.006, 19.472], [2.683, 6.736, 20.195], [8.562, 10.008, 18.137], [0.285, 7.245, 19.926], [4.317, 1.778, 23.149], [8.224, 0.329, 23.152], [0.418, 10.344, 19.823], [5.34, 3.803, 19.507], [7.252, 1.735, 14.519], [0.817, 3.364, 15.704], [6.982, 7.371, 22.323], [1.418, 3.636, 21.541], [5.278, 7.393, 23.543], [10.498, 3.56, 23.129], [0.557, 1.524, 17.517], [8.297, 4.902, 17.361], [9.371, 5.54, 19.255], [3.24, 8.619, 18.18], [0.149, 1.385, 15.526], [8.405, 1.302, 20.785], [5.781, 5.058, 16.779], [9.574, 9.151, 22.945], [3.325, 6.017, 17.64], [3.937, 5.295, 19.436], [5.282, 7.059, 19.125], [9.774, 1.523, 19.15], [8.041, 8.129, 23.716], [8.327, 6.253, 21.179], [9.19, 5.18, 22.704], [5.707, 2.027, 21.716], [1.235, 3.62, 17.597], [2.731, 2.187, 22.068], [4.91, 5.467, 21.295], [10.194, 3.484, 19.001], [2.346, 5.093, 22.547], [2.995, 0.069, 23.309], [8.499, 9.084, 21.235], [6.402, 3.949, 21.562], [6.82, 0.132, 15.561], [3.4, 9.734, 20.924], [2.422, 3.926, 19.751], [10.273, 6.84, 23.189], [4.19, 9.007, 22.779], [4.508, 3.722, 15.943], [6.74, 0.45, 17.611], [4.647, 3.728, 23.624], [5.508, 0.088, 23.27], [8.035, 3.367, 22.608], [5.736, 2.232, 17.212], [6.966, 7.558, 16.175], [9.59, 8.807, 19.478], [3.153, 3.111, 17.227], [9.402, 1.872, 22.486], [5.845, 6.144, 13.956], [0.222, 0.423, 23.097], [5.926, 0.239, 19.604], [6.922, 3.667, 18.199], [6.844, 0.187, 21.644], [1.745, 7.266, 18.371], [1.295, 0.825, 13.903], [2.893, 7.421, 23.005], [1.704, 0.291, 21.576], [5.688, 2.904, 14.591], [1.31, 6.898, 21.798], [5.815, 8.842, 21.376], [0.4, 1.941, 21.011], [0.042, 5.126, 21.118], [0.852, 8.867, 21.912], [8.877, 2.175, 15.406], [7.656, 5.746, 15.58], [5.619, 2.772, 11.673], [5.576, 9.261, 17.595], [5.668, 5.141, 11.94], [6.112, 8.779, 14.337], [8.626, 7.296, 18.508], [3.534, 5.047, 14.751], [8.349, 4.48, 14.084], [0.304, 8.479, 17.605], [0.743, 5.383, 14.777], [4.074, 2.001, 19.013], [9.123, 8.501, 16.472], [9.332, 6.84, 15.334], [5.039, 7.342, 17.062], [9.755, 10.0, 15.414], [7.754, 4.207, 19.975], [8.86, 6.262, 12.222], [9.469, 7.98, 11.741]]}, "structure_after_r2SCAN": {"cell_angstrom": [10.5, 10.5, 29.0], "elements": "O O O Si O O Si Si O O O O O O Si O O Si Si O O O Si O O Si Si Si Si O O O Si Si O O O O O O O O O Si O Si O O O O O O Si Si Si O Si O Si O Si O O Si O Si Si O O O O O O O Hf Hf O O O Hf O O O Hf O Hf Hf O O O O Hf O Hf O O Hf O Hf O Hf O O Hf O Hf O O O O O O Hf O O O O Hf Hf Hf O O O O O Hf O Hf O O O Hf Hf Hf O O Hf O Hf O O O O O Zr O O Na Na O O O O Na Na Zr O Zr O O O Zr", "tags": "010101000100110001111001111100000010100001110011001100111000000011110011212111122111122221111111211112222122122221112211222111121211211221221121111111111111111111", "positions_angstrom": [[1.491, 1.993, 8.906], [3.464, 6.778, 12.693], [9.067, 2.102, 5.4], [4.607, 1.524, 11.431], [9.126, 8.83, 7.558], [2.933, 9.361, 12.705], [10.117, 4.784, 8.282], [3.852, 3.66, 6.569], [1.049, 8.034, 7.624], [5.348, 8.376, 10.201], [8.272, 7.332, 5.557], [5.706, 0.946, 8.127], [7.407, 2.087, 9.851], [9.934, 7.862, 9.876], [5.2, 6.271, 7.184], [8.322, 10.027, 5.362], [3.523, 3.583, 8.129], [8.891, 4.686, 12.557], [2.516, 7.934, 12.041], [0.909, 7.781, 12.29], [4.137, 7.579, 15.14], [2.605, 4.09, 5.657], [10.39, 8.672, 8.56], [2.032, 3.754, 10.565], [1.578, 0.365, 11.167], [7.253, 2.514, 11.393], [6.419, 9.409, 10.854], [0.412, 3.637, 10.868], [1.323, 4.971, 6.031], [8.034, 4.657, 5.754], [4.728, 7.453, 6.178], [4.507, 6.543, 8.631], [7.152, 0.854, 8.878], [3.943, 8.838, 6.474], [2.819, 7.87, 10.41], [4.949, 4.838, 6.479], [10.17, 4.682, 9.861], [9.481, 3.463, 7.578], [6.614, 1.457, 5.681], [8.233, 0.871, 7.659], [0.058, 4.29, 5.292], [7.336, 9.965, 9.643], [7.802, 1.502, 12.493], [4.031, 7.953, 9.335], [1.112, 4.947, 7.659], [1.286, 8.006, 6.012], [0.186, 10.208, 9.108], [3.852, 1.869, 10.048], [4.82, 10.1, 6.047], [6.773, 6.34, 7.445], [10.436, 4.146, 12.338], [10.294, 2.126, 10.66], [9.26, 3.594, 5.96], [5.319, 1.043, 6.537], [2.775, 2.861, 9.373], [8.051, 1.977, 18.1], [4.274, 6.349, 14.096], [9.29, 6.03, 7.642], [9.034, 8.709, 5.933], [0.013, 8.662, 5.284], [8.076, 6.075, 6.561], [2.578, 8.879, 5.623], [1.52, 6.485, 5.534], [8.101, 0.973, 6.036], [7.476, 8.787, 11.91], [2.268, 0.359, 12.664], [0.732, 0.974, 9.937], [3.54, 1.393, 12.616], [3.565, 8.89, 8.053], [4.25, 2.17, 6.141], [5.499, 0.161, 11.384], [7.874, 4.005, 11.476], [6.952, 5.446, 22.881], [0.659, 5.57, 17.726], [4.24, 5.683, 22.981], [4.775, 8.99, 19.353], [2.72, 6.729, 20.062], [8.587, 9.989, 18.016], [0.322, 7.248, 19.797], [4.356, 1.78, 23.021], [8.264, 0.332, 23.023], [0.456, 10.345, 19.692], [5.378, 3.787, 19.394], [7.264, 1.681, 14.44], [0.841, 3.341, 15.589], [7.021, 7.374, 22.195], [1.458, 3.639, 21.412], [5.318, 7.396, 23.414], [10.538, 3.563, 23.0], [0.58, 1.513, 17.406], [8.333, 4.887, 17.237], [9.405, 5.536, 19.134], [3.316, 8.554, 18.014], [0.151, 1.378, 15.44], [8.438, 1.307, 20.662], [5.805, 5.022, 16.652], [9.614, 9.154, 22.816], [3.364, 5.981, 17.518], [3.98, 5.282, 19.321], [5.324, 7.039, 19.01], [9.803, 1.535, 19.039], [8.08, 8.132, 23.588], [8.367, 6.256, 21.05], [9.23, 5.183, 22.575], [5.747, 2.03, 21.588], [1.274, 3.6, 17.48], [2.77, 2.19, 21.939], [4.95, 5.47, 21.166], [10.225, 3.487, 18.876], [2.386, 5.096, 22.418], [3.034, 0.072, 23.18], [8.539, 9.087, 21.106], [6.442, 3.952, 21.433], [6.831, 0.085, 15.463], [3.427, 9.728, 20.783], [2.45, 3.928, 19.614], [10.313, 6.843, 23.061], [4.229, 9.01, 22.65], [4.542, 3.665, 15.839], [6.774, 0.431, 17.51], [4.687, 3.73, 23.496], [5.548, 0.091, 23.141], [8.075, 3.37, 22.479], [5.77, 2.215, 17.088], [6.977, 7.544, 16.072], [9.634, 8.813, 19.355], [3.184, 3.053, 17.11], [9.441, 1.875, 22.358], [5.865, 6.121, 13.839], [0.262, 0.426, 22.968], [5.956, 0.235, 19.485], [6.961, 3.655, 18.079], [6.884, 0.19, 21.515], [1.773, 7.238, 18.239], [1.304, 0.8, 13.831], [2.933, 7.424, 22.876], [1.743, 0.294, 21.447], [5.717, 2.86, 14.468], [1.35, 6.901, 21.669], [5.854, 8.844, 21.248], [0.437, 1.945, 20.882], [0.082, 5.126, 20.984], [0.892, 8.87, 21.784], [8.876, 2.16, 15.325], [7.65, 5.74, 15.492], [5.64, 2.767, 11.626], [5.617, 9.243, 17.494], [5.725, 5.105, 11.865], [6.132, 8.728, 14.242], [8.695, 7.294, 18.352], [3.568, 4.992, 14.64], [8.343, 4.456, 14.014], [0.353, 8.471, 17.467], [0.75, 5.382, 14.708], [4.125, 1.995, 18.92], [9.154, 8.474, 16.357], [9.329, 6.845, 15.166], [5.034, 7.343, 16.961], [9.751, 9.99, 15.289], [7.795, 4.213, 19.841], [8.859, 6.248, 12.138], [9.477, 7.982, 11.76]]}, "run_times": ["melt and quench of 2 cells with the learned potential PET-MAD, 64 runs (162 atoms): 2,088 to 6,656 s each on 4 vCPUs (AMD EPYC, Intel Xeon).", "r²SCAN relaxation, 127 runs (162 atoms): 109 to 982 s each on 16 vCPUs (AMD EPYC, Intel Xeon).", "HSE06 single point, 4 runs (162 atoms): 477 to 1,001 s each on 16 vCPUs (AMD EPYC, Intel Xeon)."]}